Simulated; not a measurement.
{"formula": "HoAuSn", "space_group": "F-43m", "property": "infrared spectrum", "method": {"name": "r²SCAN, from the harmonic vibrations at Γ and the Born charges", "program": "our DFT code", "known_error": "In our tests of r²SCAN on 200 measured infrared and Raman lines of 41 crystals, half of the frequencies were within 1.6% and nine in ten within 7%, soft ones worst, but no intensity was compared with a measurement; none of those tests used our PAW files with 4f in the core."}, "notes": ["By symmetry, the optical modes are 2T2, seen in both Raman and infrared spectra.", "The lines are at their harmonic, transverse frequencies. Stability away from Γ wasn't calculated. Intensities are areas, averaged over directions and for a mole of the formula as it's written. A relative one has the largest as 100. Only the main shares of the kinetic energy are given.", "The remaining notes are on the crystal's structure and ground state.", "Ho is calculated as trivalent, with its 4f electrons held in the core, so their moment and levels are left out. Its PAW file is pslibrary's, regenerated with an added f projector that was set by agreement with VASP.", "In an intermetallic compound, boride, carbide or silicide of a transition metal, the gap in r²SCAN can be too wide as well as too narrow.", "With spin–orbit coupling a gap in r²SCAN is usually too narrow, so it needn't be nearer the real one than the gap without.", "The ground state's values with spin–orbit coupling are our DFT code's without it, plus the changes that VASP finds in r²SCAN, since our DFT code can't add it with our PAW files that hold 4f electrons in the core."], "caution": "Some of these results are doubtful; see the notes after them.", "structure": {"cell": {"a": 6.657}, "sites": [["Ho", "4a", 0, 0, 0], ["Au", "4c", 0.25, 0.25, 0.25], ["Sn", "4b", 0.5, 0.5, 0.5]], "relaxed_in": "r²SCAN", "starting_structure": "a measured one from the Crystallography Open Database"}, "values": {"infrared_active_lines": 2, "strongest_line_cm-1": null}, "ground_state": {"method": "r²SCAN", "program": "our DFT code", "energy_above_hull_meV_per_atom": 0, "magnetic_order_without_4f_moments": "none"}, "notes_on_the_results": {"notes": ["In r²SCAN the gap is only 0.13 eV, under the 0.3 eV that we ask of an infrared spectrum. So the spectrum's numbers are only as calculated, and none but the number of lines counts as a value.", "The Born charges, as means over directions and each element's atoms, are 1.41 for Ho, −1.50 for Au and 0.09 for Sn. A flat surface's strongest phonon polariton, at which the permittivity is −1, lies at 134 cm⁻¹.", "Spin–orbit coupling closes the gap in r²SCAN, so these values, which leave it out, may be far off."]}, "run_times": {"this_property": ["Our DFT code, r²SCAN DFPT Γ-point phonons, permittivity and Born charges with their ground state (3 atoms, 7×7×7 k-mesh, 10×10×10 non-uniform k-mesh for the field's response in a reduced basis): 1.8 min on 4 vCPUs (AMD EPYC)."]}}